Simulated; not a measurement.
{"formula": "Cs2KMo3F12", "space_group": "R-3m", "property": "magnetic ground state among collinear orders", "method": {"name": "r²SCAN+U (U = 2.7 eV on Mo)", "program": "dft", "known_error": "On oxides and halides with a U in our tests, it told rightly whether a magnet has a net moment or is an antiferromagnet in 158 of 184, missed measured ordered moments by 0.3 μB on average, and gave an order to 10 of 11 that really have none. Its competing phases and elements may have used any of our builds. Put on one zero, their energies agreed within 0.13 meV per atom in nine of ten, but about one magnetic run in fifty ended in another state."}, "notes": ["The moments are spins alone, and a site's is that within a sphere whose radius is about 0.4 of its atom's shortest bond. That holds only a third to three quarters of a 4d or 5d ion's spin.", "A label such as F1 counts that element's sites, in the structure's order.", "The gap in r²SCAN+U may be too narrow, but a U on Mo or W can also open a gap in a crystal that is really a metal."], "caution": "Some of these results are doubtful; see the notes after them.", "values": {"magnetic_order": "ferrimagnetic", "kind_of_order_is_decided_in_this_method": false, "net_moment_μB_per_formula_unit": 3.0, "magnetisation_T": 0.1, "site_moments_μB": {"Mo": [1.69, -1.68], "F1": [0.05, 0.0], "F2": [0.05, -0.05]}, "list_of_orders": [{"order": "spins opposed in 2/3 of the Mo–Mo pairs at 3.91 Å, 1/3 at 6.76 Å and 2/3 at 6.78 Å", "energy_meV_per_magnetic_atom": -1.0}, {"order": "spins opposed in 2/3 of the Mo–Mo pairs at 3.91 Å, 1/3 at 6.76 Å and 1/3 at 6.78 Å", "energy_meV_per_magnetic_atom": -1.0}, {"order": "spins opposed in 2/3 of the Mo–Mo pairs at 3.91 Å, 2/3 at 6.76 Å and 1/3 at 6.78 Å", "energy_meV_per_magnetic_atom": -1.0}, {"order": "the ground state's order (spins opposed in 2/3 of the Mo–Mo pairs at 3.91 Å, 2/3 at 6.76 Å and 2/3 at 6.78 Å)", "energy_meV_per_magnetic_atom": -1.0}, {"order": "parallel spins", "energy_meV_per_magnetic_atom": 0}]}, "structure": {"cell": {"a": 7.824, "c": 19.1}, "sites": [["Cs", "6c", 0, 0, 0.3808], ["K", "3a", 0, 0, 0], ["Mo", "9d", 0.5, 0, 0.5], ["F", "18h", 0.1324, 0.8676, 0.1542], ["F", "18h", 0.1538, 0.8462, 0.7277]], "relaxed_in": "r²SCAN+U (U = 2.7 eV on Mo)", "starting_structure": "a calculated one from the Alexandria database"}, "ground_state": {"method": "r²SCAN+U", "program": "dft", "energy_above_hull_meV_per_atom": 10}, "notes_on_the_results": {"notes": ["By their coarse meshes of k-points, the list's energies can be several meV off.", "The magnetic order is undecided, since the lowest states are too close to rank with confidence. One of them has opposed spins and no net moment, and the values are for another. Spins are opposed in 2/3 of the Mo–Mo pairs at 3.91 Å. The pairs that F bridges at over 140° are Mo–F–Mo at 3.91 Å (140°), 2/3 opposed.", "This is the lowest state found from seven collinear starts. The list's distances and energies, per Mo, are from rougher runs with fewer k-points, on the structure relaxed from parallel spins. With the full k-points, and relaxed only where that promised a gain, this state lies 1.0 meV per Mo below parallel spins. Relaxing this order promised next to no gain, so its structure is the one to which the parallel start relaxed. The gap depends on the order: in r²SCAN+U and on the same k-points, another state, with opposed spins and no net moment, has a gap that is 0.33 eV wider. The list leaves out further states, from 0.0 up."]}}